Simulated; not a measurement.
{"formula": "RhPdCuZn", "space_group": "F-43m", "property": "orbital make-up of the electronic states", "method": {"name": "r²SCAN, with Löwdin's projections of the states", "program": "our DFT code", "known_error": "In our tests on 61 crystals, our DFT code and VASP agreed within 0.05 eV on a centre and 1 point on a share nine times in ten, but another choice of orbitals often changes a share by 10 to 60% of itself, and typically moves a centre by 0.1 eV, or by 0.3 for an early metal's d and 0.7 for a metal's p."}, "notes": ["Our DFT code projects the states on free atoms' orbitals, made orthogonal by Löwdin's method, and our own script averages over energy, so counts and shares are approximate.", "A shell's centre is the mean energy of the middle 80% of its filled states, over all its element's atoms, and its marks are the means around their 10% and 90% points. Its count includes its share of the bonds, so a formally empty shell has one too.", "In our tests against measurement (in arXiv:1505.05245 and arXiv:2007.11150), r²SCAN put the d states of Zn and Cd 1.6 to 3.2 eV too high.", "Energies are from the Fermi level, and states are counted down to −12 eV, or −17 for Zn 3d. A shell may have gaps between its marks, so its centre is a mean and needn't be a level. Weight in a distant band can pull a mark far out, and the centre too.", "Densities of states are of both spins, and are converged to about 5%, except beside narrow peaks and in dips. Those at the Fermi level are averaged over about 0.1 eV, so beside a steep edge they take in its tail.", "The rest of the states lies in shells that aren't named, such as most elements' outer s, or in no orbital, as between the atoms. Most metals' empty p shells aren't projected on, so their neighbours' counts and shares take in part of that weight."], "structure": {"cell": {"a": 5.966}, "sites": [["Rh", "4a", 0, 0, 0], ["Pd", "4b", 0.5, 0.5, 0.5], ["Cu", "4c", 0.25, 0.25, 0.25], ["Zn", "4d", 0.75, 0.75, 0.75]], "relaxed_in": "r²SCAN", "starting_structure": "a calculated one from the Alexandria database"}, "values": {"filled_shells": {"Rh 4d": {"electrons_per_atom": 8.7, "centre_eV": -1.83, "lower_mark_eV": -4.4, "upper_mark_eV": -0.3}, "Pd 4d": {"electrons_per_atom": 9.5, "centre_eV": -2.82, "lower_mark_eV": -4.8, "upper_mark_eV": -0.9}, "Cu 3d": {"electrons_per_atom": 9.7, "centre_eV": -2.24, "lower_mark_eV": -3.7, "upper_mark_eV": -0.8}, "Zn 3d": {"electrons_per_atom": 10.0, "centre_eV": -6.79, "lower_mark_eV": -6.9, "upper_mark_eV": -5.9}}, "states_at_the_fermi_level_per_eV_per_atom": 0.86, "mean_states_per_eV_per_atom_in_ranges_from_the_fermi_level": {"−1.5 to 0 eV": 1.65, "−0.3 to 0 eV": 1.27, "0 to 0.3 eV": 0.54, "0 to 1.5 eV": 0.26}, "shares_at_the_fermi_level_percent": {"Rh 4d": 55, "Pd 4d": 17, "Cu 3d": 14, "the rest": 14}, "states_at_the_fermi_level_per_eV_per_atom_of_its_element": {"Rh 4d": 1.9, "Pd 4d": 0.58, "Cu 3d": 0.47, "Zn 3d": 0.016}}, "ground_state": {"method": "r²SCAN", "program": "our DFT code", "energy_above_hull_meV_per_atom": 72, "magnetic_order": "none"}, "notes_on_the_results": {"notes": ["Within 1.5 eV of the Fermi level the density of states, per eV and atom and averaged over about 0.1 eV, is highest (2.84) at −1.40 eV. It stays above half of that from −2.08 to −0.98 eV, which reaches beyond those 1.5 eV. Within 1.5 eV of the Fermi level it is lowest (0.15) at +1.00 eV."]}, "run_times": {"this_property": ["Our DFT code, r²SCAN single point with density of states (4 atoms, 10×10×10 k-mesh, 19×19×19 k-mesh for the density of states): 21 s on 4 vCPUs (AMD EPYC)."]}}